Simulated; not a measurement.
{"formula": "Ba8HfTi7O24", "space_group": "I4mm", "property": "surface energy and band edges", "of": {"face": "(0 0 1)", "terminations": ["HfO8, with 3 Ti at 0.16 Å beneath it as cut", "4 Ba, with 4 O at 0.14 Å beneath it as cut"]}, "method": {"name": "r²SCAN on a slab", "program": "dft"}, "notes": ["Those differ slightly, which adds to the error of any difference between the runs, and can by itself fail a check.", "The cut breaks 25.0 Ba–O (2.81 to 2.83 Å), 4.7 Ti–O (2.29 to 2.31 Å) and 1.6 Hf–O (2.19 Å) bonds per nm², for the two new faces together.", "The slab's two sides differ, so its energy and stress are their means, and any pair of numbers is in the order of the terminations.", "The slab is bare and stoichiometric. A learned potential (PET-OMat) chose its cut.", "The values leave out spin–orbit coupling.", "The remaining notes are on the crystal's structure and ground state.", "The gap in r²SCAN is typically 20 to 30% too narrow, by our tests."], "caution": "Some of these results are doubtful; see the notes after them.", "structure": {"cell": {"a": 8.004, "c": 16.408}, "sites": [["Ba", "8c", 0.2456, 0.2456, 0], ["Ba", "8c", 0.2483, 0.2483, 0.2525], ["Hf", "2a", 0, 0, 0.6262], ["Ti", "2a", 0, 0, 0.1311], ["Ti", "2a", 0, 0, 0.3797], ["Ti", "2a", 0, 0, 0.877], ["Ti", "4b", 0, 0.5, 0.1319], ["Ti", "4b", 0, 0.5, 0.3809], ["O", "2a", 0, 0, 0.2435], ["O", "2a", 0, 0, 0.4927], ["O", "2a", 0, 0, 0.7496], ["O", "2a", 0, 0, 0.9913], ["O", "4b", 0, 0.5, 0.2432], ["O", "4b", 0, 0.5, 0.4914], ["O", "8d", 0.2488, 0, 0.3715], ["O", "8d", 0.2488, 0, 0.1221], ["O", "8d", 0.2513, 0, 0.8718], ["O", "8d", 0.2582, 0, 0.6202]], "relaxed_in": "r²SCAN", "starting_structure": "an ordered model of a disordered alloy, made by putting other elements into a structure from the Materials Project or the Crystallography Open Database and relaxing it with the learned potential PET-OMat", "slab": {"atoms": 120, "thickness_A": 24.6, "surface_cell": {"a": 8.0, "b": 8.0, "gamma": 90.0}}}, "values": {"mean_surface_energy_J_per_m2": null, "ionisation_energy_eV": null, "electron_affinity_eV": null}, "ground_state": {"method": "r²SCAN", "program": "dft", "energy_above_hull_meV_per_atom": 6, "magnetic_order": "none"}, "notes_on_the_results": {"notes": ["As cut, the slab has an electric field inside, from a polar cut or from charge that passes between its sides, and it wasn't relaxed. Another termination of this face needn't have one. Such a field tilts a slab's levels, and makes its energy depend on its thickness. So its figures are unreliable, and none is given as a value."], "on_the_method": {"known_error": "None applies, since it gives no value."}}, "run_times": {"this_property": ["The learned potential PET-OMat, first guess at the structure, which DFT may not use (40 atoms): 9 s on 4 vCPUs (AMD EPYC).", "The learned potential PET-OMat, screening and relaxations of candidate slabs, 6 runs: from 76 s (at most 128 atoms, 1 face) to 8.2 min (at most 200 atoms, 5 faces) on 16 vCPUs, summing to 21 min.", "r²SCAN single point, 19 runs: from 23 s (80 atoms, 4 k-points, cell with vacuum) to 6.9 min (200 atoms, 9 k-points, cell with vacuum) on 16 vCPUs, summing to 55 min.", "r²SCAN single point, 6 runs (40 atoms): from 24 s (3×3×3 k-mesh) to 71 s (54 k-points) on 4 vCPUs (AMD EPYC), summing to 4.9 min.", "r²SCAN single point, 2 runs (200 atoms, 28 k-points, cell with vacuum): 13 to 15 min each on 32 vCPUs (AMD EPYC).", "r²SCAN relaxation in a fixed cell, 4 runs (cell with vacuum): from 47 s (80 atoms, 4 k-points, 7 steps) to 2.7 min (200 atoms, 2 k-points, 7 steps) on 16 vCPUs (AMD EPYC), summing to 6.0 min.", "r²SCAN single point with band energies, 2 runs (cell with vacuum): 2.6 min (120 atoms, 9 k-points, bands at 10 k-points) and 9.7 min (200 atoms, 6 k-points, bands at 14 k-points) on 16 vCPUs (AMD EPYC).", "r²SCAN single point with band energies (40 atoms, 16 k-points, bands at 1 k-point): 20 s on 4 vCPUs (AMD EPYC).", "HSE06 single point (40 atoms, 16 k-points): 51 s on 16 vCPUs (AMD EPYC).", "HSE06 single point (120 atoms, 2 k-points, cell with vacuum): 81 min on 32 vCPUs (Intel Xeon).", "HSE06 single point (80 atoms, 4 k-points, cell with vacuum): 81 min on 16 vCPUs (AMD EPYC).", "r²SCAN single point, 4 runs (120 atoms, cell with vacuum): from 3.5 min (9 k-points) to 16 min (49 k-points) on 16 vCPUs (AMD EPYC), summing to 39 min.", "Together these used 116 vCPU-hours.", "These runs were for 8 cuts of its faces together."]}}